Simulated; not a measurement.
{"material": "AlN with Mg on 16.7% of the cation sites and Zr on 16.7% of the cation sites, as a (0001) film at 0% biaxial strain", "series": ["AlN with 8 Mg on cation sites and 8 X on cation sites, in a cell of 48 formula units, as a film at 0% strain: the element X changes", "AlN with n Mg on cation sites and n Zr on cation sites, in a cell of 48 formula units, as a film at 0% strain: the number n changes", "AlN with 8 X on cation sites and 8 Zr on cation sites, in a cell of 48 formula units, as a film at 0% strain: the element X changes", "AlN with 8 Mg on cation sites and 8 Zr on cation sites, in a cell of 48 formula units, as a film: the strain changes"], "method": "Plane-wave PAW DFT in our DFT code, with static nuclei, in a neutral periodic cell of 48 formula units, Al32Mg8Zr8N48. Structures were searched with the learned potential PET-MAD, which also proposed the steps, and relaxed on r²SCAN+rVV10's forces at the k-point (¼, ¼, ¼). Values in r²SCAN, PBEsol and LDA are each relaxed again in that functional, on its own lattice, and HSE06's are single points on the r²SCAN+rVV10 structures. Energies, gaps and charges are taken on four k-points that include Γ, after a search for lower electronic states, which also tries spin in the main method, and in the others if the gap is narrow. A gap is between the last filled and the first empty level there, a defect's included. The smooth cutoff is centred at 570 eV, or 510 eV in HSE06. The film is a bulk cell with no surfaces, whose plane is held at this strain from the same composition's stress-free wurtzite phase (positive is tensile). Its height is free. The cations are in one fixed quasi-random arrangement. Coordinations are Hoppe's effective ones, with their weighted bond lengths. The dopants' and vacancies' sites aren't searched again in the reversed state, so it can differ in energy. Uniform reversal is a climbing elastic band on which the columns of atoms along c are held in step. The atoms are otherwise free. A barrier is its top over the starting state. That top wasn't tested for a second unstable direction, so a lower way may lie beside it. The polarisation is half the charge that a reversal moves along c, by Berry phases. Those phases, and the images' and the reversed state's energies, are at (¼, ¼, ¼). The steepest slope is the field along c at which the band's own path would run downhill throughout. Nothing is relaxed in a field, so it only estimates the intrinsic coercive field. Real films switch by nuclei and moving walls, at lower fields. The free path holds no atoms, and its barrier depends on the cell's size. It was searched with PET-MAD, on which its way between the saddles rests. The other methods have only the saddle that is highest in the main one.", "known_errors": ["The checks against measurements give mean differences, for r²SCAN+rVV10 unless another method is named. Our marks were set beforehand. A value's is in brackets, and changes between compositions or stresses have to be within 50% of their size, with 80% going the right way.", "The polarisation, against the remanent one of AlScN, AlBN, AlYN, AlGdN, GaScN and ZnMgO films: 7% off on 15 values (mark 10%); the changes are 37% off; 6 of 6 go the right way. This met our marks.", "The steepest slope of a uniform reversal's energy against its polarisation, in stress-free cells, against alloy films' coercive fields: 4.0 times as large on 9 values (mark 50%). This missed our marks. In clamped AlScN it's 6 times. Films switch by nuclei and moving walls.", "That slope's relative changes, against those of coercive fields: the changes are 39% off; 12 of 14 go the right way. This met our marks.", "Barriers have no measured values. Other dopants weren't checked, nor the effects of vacancies.", "VASP's r²SCAN+rVV10 differs by 1% on 6 barriers (of 228 meV per formula unit on average).", "In undoped crystals, on 24 barriers (of 409 meV per formula unit on average), the differences from the RPA are 3% for r²SCAN+rVV10, 4% for r²SCAN, 8% for PBEsol, 4% for LDA and 2% for HSE06.", "The free path is searched twice, the second time harder, and the lower sound one is kept. ", "Our DFT code warns that the Berry phases' mesh is coarse, but 2×2×4 k-points changed 7 polarisations by 0.2% at most.", "Another quasi-random arrangement of the dopants changed 12 uniform barriers by 4% on average, and 19 meV per formula unit at most."], "starting_state": {"r²SCAN+rVV10": {"a_A": 3.243, "c_A": 5.039, "c_over_a": 1.554, "mean_u": 0.3905, "least_and_most_buckling_of_a_column_A": [0.34, 0.66], "volume_per_cation_site_A3": 22.95, "by_element": {"Al": {"coordination": 3.9, "bond_A": 1.903, "bader_charge_e": 2.49}, "Mg": {"coordination": 3.9, "bond_A": 2.063, "bader_charge_e": 1.69}, "Zr": {"coordination": 4.0, "bond_A": 2.063, "bader_charge_e": 2.29}, "N": {"coordination": 3.8, "bond_A": 1.943, "bader_charge_e": -2.33}}, "mean_stress_in_the_plane_GPa": 0.0}, "gap_eV": {"r²SCAN+rVV10": 2.37, "HSE06": 3.16}}, "uniform_reversal": {"by the layered hexagonal structure": {"motion": "Each buckled layer flattens, and buckles the other way.", "barrier_meV_per_formula_unit": {"r²SCAN+rVV10": 255.5, "r²SCAN": 263.1, "PBEsol": 219.1, "LDA": 218.5, "HSE06": 249.9}, "polarisation_uC_per_cm2": {"r²SCAN+rVV10": 114.9, "r²SCAN": 115.2, "PBEsol": 113.4, "LDA": 114.3}, "steepest_slope_as_a_field_there_and_back_MV_per_cm": {"r²SCAN+rVV10": [24.0, 23.4], "r²SCAN": [24.4, 23.9], "PBEsol": [21.1, 20.5], "LDA": [21.8, 21.0]}, "reversed_state's_energy_meV_per_formula_unit": {"r²SCAN+rVV10": -6.0, "r²SCAN": -5.7, "PBEsol": -6.1, "LDA": -6.6}, "r²SCAN+rVV10": {"anions'_mean_travel_against_the_cations_A": 1.1, "effective_charge_of_an_anion_over_that_travel_e": -2.99, "images": {"charge_switched_uC_per_cm2": [0.0, 7.8, 19.0, 35.4, 58.4, 85.1, 112.8, 141.8, 169.7, 193.7, 210.2, 221.7, 229.8], "energy_meV_per_formula_unit": [0.0, 12.7, 48.5, 104.7, 175.1, 233.5, 255.4, 231.8, 170.1, 97.6, 42.5, 6.8, -6.0], "largest_force_left_eV_per_A": 0.05}}, "top": {"r²SCAN+rVV10": {"a_A": 3.243, "c_A": 4.543, "c_over_a": 1.401, "mean_u": 0.4983, "least_and_most_buckling_of_a_column_A": [-0.01, 0.03], "volume_per_cation_site_A3": 20.69, "by_element": {"Al": {"coordination": 3.5, "bond_A": 1.85, "bader_charge_e": 2.52}, "Mg": {"coordination": 3.9, "bond_A": 2.0, "bader_charge_e": 1.7}, "Zr": {"coordination": 4.2, "bond_A": 2.043, "bader_charge_e": 2.28}, "N": {"coordination": 3.5, "bond_A": 1.895, "bader_charge_e": -2.34}}, "mean_stress_in_the_plane_GPa": -24.7}, "gap_eV": {"r²SCAN+rVV10": 0.97, "HSE06": 1.66}}}}, "lowest_free_path_found": {"search": "PET-MAD relaxed 10 paths, towards 1 reversed state. The one that was kept, by its r²SCAN+rVV10 top, began as the route by the layered hexagonal structure, taken by single columns. It has 19 high summits in PET-MAD, of which r²SCAN+rVV10 refined 1.", "barrier_meV_per_formula_unit": {"r²SCAN+rVV10": 61.0, "r²SCAN": 58.7, "PBEsol": 60.1, "LDA": 61.3, "HSE06": 58.5}, "r²SCAN+rVV10": {"barrier_eV_per_cell": 2.93, "barrier_over_the_lowest_uniform_one": 0.24, "columns_at_the_top": {"under a fifth of the way": 8, "on their way": 1, "over four fifths of the way": 15}}, "top": {"r²SCAN+rVV10": {"a_A": 3.243, "c_A": 5.07, "c_over_a": 1.563, "mean_u": 0.5303, "least_and_most_buckling_of_a_column_A": [-0.68, 0.63], "volume_per_cation_site_A3": 23.09, "by_element": {"Al": {"coordination": 3.9, "bond_A": 1.891, "bader_charge_e": 2.5}, "Mg": {"coordination": 3.9, "bond_A": 2.063, "bader_charge_e": 1.7}, "Zr": {"coordination": 4.0, "bond_A": 2.071, "bader_charge_e": 2.3}, "N": {"coordination": 3.7, "bond_A": 1.934, "bader_charge_e": -2.33}}, "mean_stress_in_the_plane_GPa": -1.7}, "gap_eV": {"r²SCAN+rVV10": 2.21, "HSE06": 2.95}}}, "changes": {"from": "AlN with Mg on 16.7% of the cation sites and Zr on 16.7% of the cation sites, stress-free", "the barrier to uniform reversal by the layered hexagonal structure, in meV per formula unit": {"r²SCAN+rVV10": 148.1, "r²SCAN": 146.9, "PBEsol": 140.9, "LDA": 144.2, "HSE06": 146.3, "methods_agree_on_the_sign": "yes"}, "the barrier on the lowest free path found, in meV per formula unit": {"r²SCAN+rVV10": 1.3, "r²SCAN": 1.0, "PBEsol": 2.0, "LDA": 2.4, "HSE06": 1.4, "methods_agree_on_the_sign": "too close to tell"}, "the polarisation that reverses by the layered hexagonal structure, in μC/cm²": {"r²SCAN+rVV10": 0.0, "r²SCAN": 0.0, "PBEsol": 0.1, "LDA": 0.0, "methods_agree_on_the_sign": "too close to tell"}}, "r²SCAN+rVV10_structure_at_the_top_by_the_layered_hexagonal_structure": {"cell_A": [[9.729, 0.0, 0.0], [0.0, 11.234, 0.0], [0.0, 0.0, 9.087]], "fractional_positions": {"Al": "0.9956 0.0149 0.9737; 0.1638 0.2462 0.9772; 0.9991 0.1632 0.2306; 0.9881 0.0052 0.4719; 0.1604 0.2456 0.4699; 0.9990 0.1681 0.7158; 0.1604 0.4105 0.7175; 0.9980 0.6755 0.2247; 0.1668 0.9342 0.2257; 0.9928 0.4998 0.4756; 0.9928 0.6683 0.7201; 0.1638 0.9326 0.7197; 0.3317 0.1668 0.2358; 0.5007 0.4030 0.2269; 0.5066 0.2427 0.4868; 0.3370 0.4957 0.9624; 0.5058 0.7471 0.9428; 0.4992 0.9250 0.2185; 0.5120 0.7547 0.5028; 0.5015 0.9191 0.7283; 0.8317 0.2430 0.9561; 0.6648 0.1556 0.2292; 0.6704 0.9927 0.4749; 0.8286 0.2428 0.4905; 0.6695 0.1560 0.7194; 0.8343 0.4116 0.7166; 0.6640 0.5000 0.9460; 0.8358 0.9246 0.2016; 0.6711 0.5014 0.5008; 0.8291 0.7580 0.4857; 0.6760 0.6692 0.7273; 0.8360 0.9219 0.7437", "Mg": "0.1648 0.4096 0.2280; 0.3376 0.0026 0.9688; 0.3427 0.0060 0.4772; 0.3269 0.1650 0.7121; 0.5048 0.4133 0.7219; 0.3348 0.6673 0.7229; 0.6640 0.9924 0.9722; 0.8290 0.7578 0.9606", "Zr": "0.0005 0.4954 0.9704; 0.1679 0.7658 0.9626; 0.1623 0.7613 0.4799; 0.5011 0.2467 0.9597; 0.3401 0.6655 0.2170; 0.3359 0.4876 0.4846; 0.8273 0.4054 0.2329; 0.6729 0.6696 0.2181", "N": "0.9982 0.0038 0.2232; 0.1605 0.2387 0.2277; 0.9931 0.1678 0.4752; 0.1467 0.4117 0.4754; 0.9973 0.0063 0.7207; 0.1530 0.2531 0.7179; 0.9971 0.1764 0.9698; 0.1791 0.4104 0.9682; 0.9969 0.5134 0.2215; 0.1586 0.7629 0.2214; 0.9858 0.6618 0.4758; 0.1545 0.9332 0.4681; 0.9961 0.5011 0.7238; 0.1535 0.7605 0.7195; 0.9978 0.6696 0.9678; 0.1545 0.9362 0.9752; 0.3354 0.0025 0.2266; 0.5051 0.2427 0.2245; 0.3339 0.1856 0.4635; 0.5211 0.4073 0.4725; 0.3340 0.9896 0.7182; 0.5119 0.2405 0.7216; 0.3222 0.1717 0.9829; 0.5022 0.4274 0.9727; 0.3434 0.4883 0.2253; 0.5046 0.7635 0.2230; 0.3476 0.6714 0.4687; 0.5116 0.9103 0.4740; 0.3224 0.4931 0.7157; 0.5137 0.7499 0.7211; 0.3439 0.6596 0.9736; 0.4970 0.9016 0.9704; 0.6679 0.9952 0.2287; 0.8302 0.2314 0.2270; 0.6688 0.1594 0.4737; 0.8320 0.4124 0.4777; 0.6701 0.9951 0.7165; 0.8308 0.2484 0.7173; 0.6790 0.1619 0.9725; 0.8178 0.4064 0.9695; 0.6534 0.4917 0.2240; 0.8460 0.7628 0.2287; 0.6707 0.6641 0.4745; 0.8357 0.9168 0.4729; 0.6808 0.5055 0.7208; 0.8348 0.7548 0.7167; 0.6633 0.6595 0.9695; 0.8458 0.9252 0.9703"}}, "run_times": ["one route's r²SCAN+rVV10 relaxations and elastic bands in our DFT code, with starts and steps from PET-MAD (96 atoms): 540 s on 8 vCPUs (AMD EPYC 9755).", "a search for paths with PET-MAD, and its r²SCAN+rVV10 saddles in our DFT code, 2 runs (96 atoms): 2,956 to 5,246 s each on 16 vCPUs (AMD EPYC 9755, Intel Xeon 6975P-C).", "r²SCAN+rVV10 single points in our DFT code, with a search for lower electronic states and Bader charges (96 atoms): 642 s on 8 vCPUs (AMD EPYC 9755).", "the phases, bands and saddle relaxed again in r²SCAN, in our DFT code, with steps from PET-MAD (96 atoms): 517 s on 8 vCPUs (Intel Xeon 6975P-C).", "r²SCAN single points in our DFT code, with a search for lower electronic states (96 atoms): 205 s on 8 vCPUs (AMD EPYC 9755).", "the phases, bands and saddle relaxed again in PBEsol, in our DFT code, with steps from PET-MAD (96 atoms): 476 s on 8 vCPUs (AMD EPYC 9755).", "PBEsol single points in our DFT code, with a search for lower electronic states (96 atoms): 202 s on 8 vCPUs (AMD EPYC 9755).", "the phases, bands and saddle relaxed again in LDA, in our DFT code, with steps from PET-MAD (96 atoms): 402 s on 8 vCPUs (AMD EPYC 9755).", "LDA single points in our DFT code, with a search for lower electronic states (96 atoms): 226 s on 8 vCPUs (AMD EPYC 9755).", "HSE06 single points in our DFT code, with a search for lower electronic states (96 atoms): 54 s on one H100.", "r²SCAN+rVV10 single points in our DFT code, with a search for lower electronic states and Berry phases (96 atoms): 545 s on 8 vCPUs (AMD EPYC 9755).", "r²SCAN single points in our DFT code, with a search for lower electronic states and Berry phases (96 atoms): 421 s on 8 vCPUs (AMD EPYC 9755).", "PBEsol single points in our DFT code, with a search for lower electronic states and Berry phases (96 atoms): 118 s on 8 vCPUs (AMD EPYC 9755).", "LDA single points in our DFT code, with a search for lower electronic states and Berry phases (96 atoms): 116 s on 8 vCPUs (AMD EPYC 9755)."]}